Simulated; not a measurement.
{"formula": "RbTiTe2", "space_group": "C2/c", "property": "orbital make-up of the electronic states", "method": {"name": "r²SCAN+rVV10, with Löwdin's projections of the states", "program": "our DFT code", "known_error": "In our tests on 61 crystals, our DFT code and VASP agreed within 0.05 eV on a centre and 1 point on a share nine times in ten, but another choice of orbitals often changes a share by 10 to 60% of itself, and typically moves a centre by 0.1 eV, or by 0.3 for an early metal's d and 0.7 for a metal's p."}, "notes": ["Our DFT code projects the states on free atoms' orbitals, made orthogonal by Löwdin's method, and our own script averages over energy, so counts and shares are approximate.", "A shell's centre is the mean energy of the middle 80% of its filled states, over all its element's atoms, and its marks are the means around their 10% and 90% points. Its count includes its share of the bonds, so a formally empty shell has one too.", "Energies are from the valence-band top, and states are counted down to −17 eV. A shell may have gaps between its marks, so its centre is a mean and needn't be a level. Weight in a distant band can pull a mark far out, and the centre too.", "The shares of the highest filled and the lowest empty state are means over any states that are degenerate with them. Those within 0.3 eV can differ, since a flatter band nearby can outweigh that state.", "The rest of the states lies in shells that aren't named, such as most elements' outer s, or in no orbital, as between the atoms. Most metals' empty p shells aren't projected on, so their neighbours' counts and shares take in part of that weight.", "These states are calculated without spin–orbit coupling, which would split Rb 4p and Te 5p.", "The remaining notes are on the crystal's structure and ground state.", "Without a U, the gap in r²SCAN+rVV10 of a compound with moments on an open d shell can be several times too narrow.", "r²SCAN+rVV10 can choose the wrong magnetic order, or give one to a crystal that really has none."], "caution": "The crystal's structure or ground state is in some doubt; see the notes after the results.", "values": {"filled_shells": {"Rb 4p": {"electrons_per_atom": 6.0, "centre_eV": -11.6, "lower_mark_eV": -11.7, "upper_mark_eV": -11.4}, "Ti 3d": {"electrons_per_atom": 2.8, "centre_eV": -1.51, "lower_mark_eV": -4.0, "upper_mark_eV": -0.1}, "Te 5s": {"electrons_per_atom": 1.8, "centre_eV": -10.61, "lower_mark_eV": -11.2, "upper_mark_eV": -9.6}, "Te 5p": {"electrons_per_atom": 4.7, "centre_eV": -2.18, "lower_mark_eV": -3.3, "upper_mark_eV": -1.2}}, "shares_within_0.3_eV_of_the_valence_band_top_percent": {"Ti 3d": 88, "Te 5p": 5, "Te 5s": 2, "the rest": 5}, "shares_within_0.3_eV_of_the_conduction_band_bottom_percent": {"Ti 3d": 89, "Te 5p": 7, "the rest": 4}, "shares_of_the_highest_filled_state_percent": {"Ti 3d": 92, "Te 5p": 2, "Te 5s": 2, "the rest": 5}, "shares_of_the_lowest_empty_state_percent": {"Ti 3d": 96, "the rest": 4}}, "structure": {"cell": {"a": 8.01, "b": 13.048, "c": 6.389, "beta": 114.44}, "sites": [["Rb", "4e", 0, 0.1415, 0.25], ["Ti", "4e", 0, 0.5031, 0.25], ["Te", "8f", 0.2094, 0.3856, 0.1148]], "relaxed_in": "r²SCAN+rVV10", "starting_structure": "a calculated one from the Alexandria database"}, "ground_state": {"method": "r²SCAN+rVV10", "program": "our DFT code", "energy_above_hull_meV_per_atom": 24, "magnetic_order": "antiferromagnetic", "kind_of_order_is_decided_in_this_method": false}, "notes_on_the_results": {"notes": ["The highest energy at which Rb 4p holds most of the states is −11.52 eV, and the next band begins 0.25 eV above that.", "The remaining notes are on the crystal's structure and ground state.", "The magnetic order is undecided, since the lowest states are too close to rank with confidence."]}, "run_times": {"this_property": ["Our DFT code, r²SCAN+rVV10 single point with density of states (16 atoms, 60 k-points, 360-point k-mesh for the density of states, spin-polarised): 1.7 min on 16 vCPUs (AMD EPYC)."]}}